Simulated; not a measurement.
{"formula": "AgIn3Te4", "space_group": "P-4m2", "property": "Bader charges", "method": {"name": "r²SCAN+rVV10, with Bader's analysis of the density", "program": "our DFT code", "known_error": "In our tests on over 100 crystals, our DFT code's and VASP's mean charges of an element differed by 0.01 e in the median, and by about 0.3 e at most, in perchlorates, where our DFT code's match a calculation with all the electrons."}, "notes": ["Sites are numbered by element in the order of the structure's list, and are given only where an element's atoms differ by 0.05 e or more.", "A Bader charge is not an oxidation state: in a salt it's usually smaller, and in an alloy it also counts how the atoms share the space.", "Our own script averages the atoms' charges, and gives any maximum of the density on a bond between two like atoms of a non-metal or metalloid to those atoms.", "The values leave out spin–orbit coupling.", "The remaining notes are on the crystal's structure and ground state.", "r²SCAN+rVV10 puts Cu's and Ag's filled d levels too high, so such a compound's gap is typically 0.6 to 1.1 eV too narrow, and can close.", "With spin–orbit coupling a gap in r²SCAN+rVV10 is usually too narrow, so it needn't be nearer the real one than the gap without."], "structure": {"cell": {"a": 4.473, "c": 14.906}, "sites": [["Ag", "1a", 0, 0, 0], ["In", "1d", 0, 0, 0.5], ["In", "2f", 0.5, 0.5, 0.2228], ["Te", "2g", 0, 0.5, 0.1083], ["Te", "2g", 0, 0.5, 0.6628]], "relaxed_in": "r²SCAN+rVV10", "starting_structure": "a calculated one from the Alexandria database"}, "values": {"mean_charges_e": {"Ag": 0.13, "In": 0.73, "Te": -0.58}, "charges_of_unlike_sites_e": {"In1": 0.52, "In2": 0.84, "Te1": -0.47, "Te2": -0.69}, "mean_basin_volumes_Å3": {"Ag": 25.2, "In": 29.8, "Te": 45.4}}, "ground_state": {"method": "r²SCAN+rVV10", "program": "our DFT code", "energy_above_hull_meV_per_atom": 134, "magnetic_order": "none"}, "run_times": {"this_property": ["Our DFT code, r²SCAN+rVV10 single point with Bader charges (8 atoms, 144 k-points): 31 s on 4 vCPUs (AMD EPYC)."]}}